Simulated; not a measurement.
{"material": "amorphous Ni₆₂N₂₃Mo₁₅", "nominal_atomic_percent": {"Mo": 15.0, "N": 23.0, "Ni": 62.0}, "how_its_cells_were_made": "The learned potential PET-MAD-S 1.6 cooled 6 melts of about 100 atoms (starting temperature 2500 to 2800 K) at 55 to 61 K/ps, with its pressure corrected to DFT's, to 45% of their starting temperature, and then to 300 K in a few ps. VASP, in r²SCAN at one k-point, without spin, then relaxed each glass's atoms and volume at 0 K. Springs keep nitrogen atoms from pairing while a cell is hot, so a real melt might lose that nitrogen as gas. So fast a quench leaves more disorder than a real glass has, and the composition may really crystallise or unmix.", "cell": "Number 1 of 6. One cell's values scatter about the glass's.", "atoms_in_the_cell": {"Mo": 15, "N": 22, "Ni": 61}, "structure": {"method": "A learned potential's quench, relaxed in r²SCAN by VASP.", "cubic_cell_side_angstrom": 10.217, "positions_angstrom": {"Mo": [[6.38, 0.42, 1.68], [10.16, 2.62, 0.05], [9.84, 6.53, 4.17], [10.07, 6.37, 1.15], [2.59, 4.54, 0.84], [5.66, 3.8, 2.11], [6.38, 2.77, 4.62], [8.44, 1.19, 8.54], [2.96, 6.21, 8.74], [8.77, 4.0, 7.42], [3.6, 9.7, 1.44], [4.24, 0.79, 4.76], [0.22, 3.81, 2.61], [0.9, 0.34, 9.55], [5.88, 5.63, 5.53]], "N": [[0.57, 4.54, 0.63], [8.07, 3.32, 5.66], [1.77, 0.22, 1.26], [1.29, 3.11, 4.1], [4.08, 4.86, 9.59], [9.61, 2.21, 1.87], [9.1, 5.24, 2.8], [8.6, 3.08, 9.2], [5.38, 1.77, 6.11], [8.57, 0.4, 4.5], [0.53, 4.07, 7.29], [9.55, 9.75, 8.63], [6.72, 4.78, 0.78], [3.45, 5.91, 1.96], [5.26, 10.18, 0.14], [7.87, 9.4, 1.36], [5.18, 4.39, 4.05], [6.65, 2.26, 2.61], [4.82, 0.21, 2.9], [3.62, 9.78, 6.2], [3.89, 3.15, 1.6], [5.66, 7.4, 4.73]], "Ni": [[3.88, 5.85, 3.83], [5.56, 5.96, 9.93], [4.96, 8.39, 9.91], [0.82, 7.36, 9.26], [0.21, 10.1, 6.99], [2.24, 2.46, 9.01], [2.96, 8.27, 3.22], [6.91, 7.75, 8.68], [0.51, 2.17, 7.39], [3.38, 5.84, 6.25], [7.3, 7.28, 3.92], [4.16, 2.15, 7.47], [2.62, 1.86, 1.09], [4.08, 8.11, 5.44], [6.81, 0.1, 4.61], [2.69, 8.8, 9.26], [8.13, 4.71, 4.42], [8.47, 1.44, 6.09], [2.71, 7.21, 0.82], [6.45, 2.85, 7.33], [4.55, 9.25, 7.68], [5.41, 8.77, 3.45], [6.41, 0.41, 6.98], [0.09, 7.88, 6.35], [7.97, 5.94, 10.08], [2.36, 3.81, 7.08], [2.3, 7.97, 7.14], [8.4, 1.75, 3.23], [2.0, 1.9, 5.32], [1.71, 4.76, 4.75], [0.84, 4.74, 9.02], [9.1, 0.52, 1.17], [4.98, 6.95, 7.64], [8.95, 8.61, 10.03], [2.48, 0.47, 7.39], [0.63, 8.62, 3.59], [4.7, 4.5, 7.81], [6.1, 1.26, 9.3], [9.12, 6.63, 8.23], [6.94, 5.49, 7.81], [0.91, 8.72, 1.2], [1.74, 6.2, 2.75], [4.93, 6.97, 1.87], [2.02, 9.55, 5.26], [0.09, 0.55, 4.68], [1.9, 0.5, 3.1], [8.74, 8.85, 4.95], [9.93, 3.13, 5.12], [3.79, 0.69, 9.42], [1.86, 7.1, 4.99], [4.44, 3.03, 9.89], [2.93, 2.88, 3.24], [4.06, 3.59, 5.34], [6.44, 8.3, 6.18], [8.37, 8.95, 7.4], [8.24, 6.58, 6.08], [6.86, 3.58, 9.57], [0.96, 5.84, 6.92], [8.88, 8.24, 2.36], [6.9, 7.89, 0.99], [7.45, 5.8, 2.18]]}}, "density": {"method": "The volume that VASP's r²SCAN gave after the learned potential's quench.", "known_error": "Against 31 measured amorphous metals it was 3% high on average, and its root-mean-square error in a change was 9%.", "g_per_cm3": 8.3}, "resistivity": {"method": "Calculated by the Kubo–Greenwood formula, in r²SCAN without spin, by our plane-wave PAW DFT code, at 500 eV on a shifted 3×3×3 mesh. The formula's delta function is broadened to a half-width of 0.1 eV at 1/e of its height. The conductivity is averaged over the axes. The structure is VASP's relaxed one, with no thermal motion, so the temperature enters only by the Fermi function. Spin–orbit coupling, localisation beyond the cell, and a real sample's impurities, voids and surfaces are left out.", "known_error": "It narrowly missed our bar on 93 measured amorphous metals with under 40% of Mn, Fe and Co. It was about 10% low on average, and the root-mean-square error of the logarithm was 26% (32% among films), against 53% for one constant. By a split made afterwards, the 71 that are based on transition metals give 21% against 28%, with 83% of clearly different pairs in the right order, where our bar is 85%. All ten that measure over 300 µΩ cm came out at 0.4 to 0.7 of that. Only one of the 93 held nitrogen, and none was a boride or phosphide of an early transition metal.", "at_300_k_microohm_cm": 160.0, "at_other_broadenings_microohm_cm": {"0.05 eV": 172.0, "0.2 eV": 153.0, "0.4 eV": 148.0}, "notes_on_the_results": {"cautions": ["Among the checked alloys that were calculated at 100 to 200 µΩ cm, one constant did as well as this method (22%), so a small difference from another such alloy may not be real."]}}, "density_of_states": {"method": "Our sums over the same levels, in r²SCAN without spin, by our plane-wave PAW DFT code, each broadened by exp(−x²/s²) with s = 0.15 eV, and counting both spins.", "known_error": "It wasn't checked against measurements. A measured Sommerfeld coefficient is larger than the bare one, by the electrons' coupling to vibrations and spins.", "at_the_fermi_level_per_ev_and_atom": 0.85}, "run_times": ["r²SCAN ground state and Kubo–Greenwood sums in our DFT code (98 atoms): 172 s on 16 vCPUs (AMD EPYC)."]}